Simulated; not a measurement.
{"formula": "MnPt2Au", "space_group": "P4/mmm", "property": "plasma frequency and Fermi velocity", "method": {"name": "r²SCAN", "program": "The DFT code and BoltzTraP2 26.3.1", "known_error": "In our tests on 28 metals, its plasma frequencies missed the measured ones by 13% in the median and were mostly too high, most of all in the magnets Fe and FeSn, at 1.7 and 2.6 times the measured."}, "notes": ["BoltzTraP2 interpolated the bands from 294 irreducible k-points. The sums over the Fermi surface are at 300 K, without spin–orbit coupling. The plasma frequency is Drude's, unscreened. All electrons are taken to have one mean free path λ, which isn't calculated. Correlations that make electrons heavier are left out.", "These are the figures of the magnetic order that is given, and can change much with that order.", "The remaining notes are on the crystal's structure and ground state.", "r²SCAN can give a metal moments that are too large, or that the real one lacks, and can choose the wrong order."], "caution": "The crystal's structure or ground state is in some doubt; see the notes after the results.", "structure": {"cell": {"a": 3.978, "c": 3.934}, "sites": [["Mn", "1a", 0, 0, 0], ["Pt", "2e", 0, 0.5, 0.5], ["Au", "1c", 0.5, 0.5, 0]], "relaxed_in": "r²SCAN", "starting_structure": "a calculated one from the Alexandria database"}, "values": {"plasma_frequency_eV": 5.36, "rms_fermi_velocity_1e5_m_per_s": 6.58, "resistivity_times_mean_free_path_1e-16_ohm_m2": 12.9, "lowest_plasma_frequency_eV": 5.14, "highest_plasma_frequency_eV": 5.46, "resistivity_times_mean_free_path_along_best_axis_1e-16_ohm_m2": 12.0, "resistivity_times_mean_free_path_along_worst_axis_1e-16_ohm_m2": 15.1, "spin_polarisation_of_current_percent": 58}, "ground_state": {"method": "r²SCAN", "program": "dft", "energy_above_hull_meV_per_atom": 38, "magnetic_order": "ferromagnetic", "kind_of_order_is_decided_in_this_method": false}, "notes_on_the_results": {"notes": ["The plasma frequency is 5.46 eV in the ab plane and 5.14 along c, with a root mean square of 5.36.", "The resistivity times λ is 12.0 × 10⁻¹⁶ Ω m² in the ab plane and 15.1 along c, with a harmonic mean of 12.9.", "The mean plasma frequency is 4.77 eV for the majority spin and 2.44 eV for the minority spin, which add in squares. In these sums the two spins have 0.20 and 0.19 states per eV and atom, with root-mean-square velocities of 8.16 and 4.31 × 10⁵ m/s. With one relaxation time, the current's spin polarisation is 58%, in favour of the majority spin.", "The remaining notes are on the crystal's structure and ground state.", "The magnetic order is undecided, since the lowest states are too close to rank with confidence."]}, "run_times": {"this_property": ["r²SCAN single point with band energies, 3 runs (4 atoms, 3,528 k-points, spin-polarised): from 12 s (bands at 120 k-points) to 14 s (bands at 320 k-points) on 16 vCPUs (AMD EPYC), summing to 40 s.", "BoltzTraP2, band interpolation and Boltzmann transport, 2 runs (4 atoms, 14 bands): 20 s (120 irreducible k-points) and 24 s (294 irreducible k-points) on 4 vCPUs (AMD EPYC).", "Together these used 14 vCPU-minutes."]}}